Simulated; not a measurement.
{"formula": "Cs2PbZnO4", "space_group": "I-4", "property": "Bader charges", "method": {"name": "r²SCAN, with Bader's analysis of the density", "program": "our DFT code", "known_error": "In our tests on over 100 crystals, our DFT code's and VASP's mean charges of an element differed by 0.01 e in the median, and by about 0.3 e at most, in perchlorates, where our DFT code's match a calculation with all the electrons."}, "notes": ["A Bader charge is not an oxidation state: in a salt it's usually smaller, and in an alloy it also counts how the atoms share the space.", "Our own script averages the atoms' charges, and gives any maximum of the density on a bond between two like atoms of a non-metal or metalloid to those atoms.", "The values leave out spin–orbit coupling.", "The remaining notes are on the crystal's structure and ground state.", "The gap of an oxide of Zn, Cd, In or tetravalent Sn in r²SCAN is often half the real one."], "values": {"mean_charges_e": {"Cs": 0.84, "Pb": 1.86, "Zn": 1.31, "O": -1.21}, "mean_basin_volumes_Å3": {"Cs": 32.1, "Pb": 18.6, "Zn": 11.4, "O": 16.9}}, "structure": {"cell": {"a": 6.303, "c": 8.139}, "sites": [["Cs", "2a", 0, 0, 0], ["Cs", "2c", 0, 0.5, 0.25], ["Pb", "2b", 0, 0, 0.5], ["Zn", "2d", 0, 0.5, 0.75], ["O", "8g", 0.1202, 0.255, 0.6336]], "relaxed_in": "r²SCAN", "starting_structure": "a calculated one from the Alexandria database"}, "ground_state": {"method": "r²SCAN", "program": "our DFT code", "energy_above_hull_meV_per_atom": 48, "magnetic_order": "none"}, "run_times": {"this_property": ["Our DFT code, r²SCAN single point with Bader charges (8 atoms, 6×6×6 k-mesh): 18 s on 4 vCPUs (Intel Xeon)."]}}